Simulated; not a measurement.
{"formula": "Rb3Mn2S4", "space_group": "C2/c", "property": "electric field gradients and quadrupole couplings", "method": {"name": "r²SCAN+rVV10", "program": "dft", "known_error": "In our tests on 74 crystals, none a known magnet or with a U, 83 quadrupole couplings lay typically 10% from the measured ones, but small ones can be far off, and in four salts with nearly degenerate d orbitals Fe's Mössbauer splittings were mostly 1.6 to 3 times too large."}, "notes": ["The gradients are for atoms at rest. Vzz is the tensor's principal value of largest size. A coupling is the size of eQVzz/h, for the isotope's tabulated quadrupole moment Q (Stone, IAEA, INDC(NDS)-0833, 2021). A site's number counts its element's sites in the structure's order.", "The gradients are those of the magnetic state, whose order, uneven filling of the orbitals or slight distortion can give a site a gradient or an asymmetry that the structure's symmetry forbids. Where it makes a site's atoms differ, the largest is given. An NQR line leaves out the hyperfine field of that order, which would split it.", "The remaining notes are on the crystal's structure and ground state.", "r²SCAN+rVV10 can give a metal moments that are too large, or that the real one lacks, and can choose the wrong order."], "values": {"sites": {"Rb1": {"Vzz_1e21_V_per_m2": -6.99, "asymmetry": 0.12, "isotope": "87Rb", "quadrupole_coupling_size_MHz": 22.6, "highest_NQR_line_MHz": 11.3}, "Rb2": {"Vzz_1e21_V_per_m2": -3.21, "asymmetry": 0.28, "isotope": "87Rb", "quadrupole_coupling_size_MHz": 10.4, "highest_NQR_line_MHz": 5.25}, "Mn": {"Vzz_1e21_V_per_m2": 4.31, "asymmetry": 0.26, "Vzz_axis": "at 21° to its shortest bond (to S)", "isotope": "55Mn", "quadrupole_coupling_size_MHz": 34.4, "highest_NQR_line_MHz": 10.2}, "S1": {"Vzz_1e21_V_per_m2": -2.44, "asymmetry": 0.6, "isotope": "33S", "quadrupole_coupling_size_MHz": 4.1, "highest_NQR_line_MHz": 2.17}, "S2": {"Vzz_1e21_V_per_m2": 9.48, "asymmetry": 0.41, "isotope": "33S", "quadrupole_coupling_size_MHz": 15.9, "highest_NQR_line_MHz": 8.17}}}, "structure": {"cell": {"a": 14.259, "b": 10.525, "c": 6.673, "beta": 93.55}, "sites": [["Rb", "4e", 0, 0.096, 0.25], ["Rb", "8f", 0.1156, 0.3646, 0.5288], ["Mn", "8f", 0.2138, 0.1244, 0.9403], ["S", "8f", 0.1284, 0.3093, 0.0164], ["S", "8f", 0.1757, 0.063, 0.6083]], "relaxed_in": "r²SCAN+rVV10", "starting_structure": "a calculated one from the Alexandria database"}, "ground_state": {"method": "r²SCAN+rVV10", "program": "dft", "energy_above_hull_meV_per_atom": 32, "magnetic_order": "antiferromagnetic"}, "notes_on_the_results": {"notes": ["By Löwdin's projections, Mn's d orbitals hold 5.40 electrons, and dxy + dx²−y² − (dxz + dyz)/2 − dz² is +0.10, with z along the axis of Vzz. These counts move charge from anions to cations, so they compare only between sites with like neighbours, and to about 0.03 electron. A positive imbalance makes Vzz more positive, but uneven p orbitals, which aren't counted, often outweigh it.", "At Rb1, Rb2, S1 and S2, a coarser mesh of k-points may change the gradient by up to a quarter, or by 0.04 × 10²¹ V/m² where it is small."]}, "run_times": {"this_property": ["r²SCAN+rVV10 single point with electric field gradients, 2 runs (18 atoms, spin-polarised): 2.7 min (192 k-points) and 9.1 min (384 k-points) on 16 vCPUs (Intel Xeon).", "r²SCAN+rVV10 single point (18 atoms, 192 k-points, spin-polarised): 3.7 min on 16 vCPUs (Intel Xeon).", "Together these used 4.1 vCPU-hours."]}}